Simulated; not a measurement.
{"formula": "BP", "space_group": "F-43m", "property": "a calculation that gave no result", "of": {"calculation": "a search for hops in a learned potential", "settings": {"ion": "P", "by": "interstitial"}}, "method": {"name": "a search for hops in a learned potential, for the crystal as relaxed in r²SCAN", "program": "UPET 0.3.1, and the DFT code"}, "notes": ["The remaining notes are on the crystal's structure and ground state.", "The gap in r²SCAN is typically 20 to 30% too narrow, by our tests."], "structure": {"cell": {"a": 4.537}, "sites": [["B", "4a", 0, 0, 0], ["P", "4c", 0.25, 0.25, 0.25]], "relaxed_in": "r²SCAN", "starting_structure": "a measured one from the Crystallography Open Database"}, "ground_state": {"method": "r²SCAN", "program": "dft", "energy_above_hull_meV_per_atom": 0, "magnetic_order": "none"}, "notes_on_the_results": {"notes": ["No barrier is given for interstitial P, since the learned potential PET-MAD lets the extra P bond to another, as a neutral atom would and an ion wouldn't, so it may have missed the ion's own hops. So DFT had no sound path to calculate. The search ran in the learned potential PET-MAD, in a supercell of 54 atoms that repeats every 9.6 Å, with the crystal's lattice held. The interstitial and its saddles were then relaxed again in a cell of 324 atoms (16.7 Å), whose energies are given. The potential has no notion of charge. The interstitial can rest in several forms. Form A is a pair of P atoms 1.99 Å apart that share one P site. Form B, which is 0.59 eV higher, is at (0.14, 0.14, 0.64), with 3 B at 1.96 Å and 3 P at 2.13 Å. Energies are counted from the interstitial's lowest form. The interstitial's lowest hops are one from form A to form A, of 1.49 Å along ⟨110⟩, with its saddle at 0.08 eV; one from form A to form A, in which 3 atoms move together, by 1.22, 1.07 and 1.04 Å, at 0.35 eV (0.51 in the smaller cell); one from form A to form B, in which 2 atoms move together, by 1.09 and 1.04 Å, at 0.65 eV (0.49 in the smaller cell); one from form A to form B, in which 2 atoms move together, by 1.46 and 1.04 Å, at 0.66 eV (0.50 in the smaller cell); one from form B to form B, of 1.38 Å along ⟨110⟩, at 0.81 eV (0.58 in the smaller cell). Of 8 candidate hops, 5 were followed to a saddle. As the potential relaxes them, without DFT, the hops that it followed to a saddle cross the crystal in all three directions at 0.35 eV. That figure doesn't count as a value. Every barrier, place, length and energy here, but the perfect crystal's, comes from structures that the learned potential relaxed and DFT didn't. In the supercell the potential has 0.51 eV for the saddle that limits its own easiest path, and on the same structures, with no atom moved, a second potential, PET-OMat, has 0.20 eV."]}, "run_times": {"this_calculation": ["The learned potential PET-MAD, relaxations and nudged elastic bands for an interstitial's hops (55 atoms, at least 5 paths, minima and saddles relaxed again with 325 atoms): 8.7 min on 16 vCPUs (AMD EPYC)."]}}